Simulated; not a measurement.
{"formula": "CeSi", "space_group": "Pnma", "property": "relaxed structure and ground state", "method": {"name": "BEEF-vdW", "program": "VASP 6.6.1", "in_general": "The crystal is relaxed with density functional theory in VASP, a plane-wave PAW code, using BEEF-vdW, a nonlocal van der Waals functional that was trained on molecules, solids and surfaces, with spin. DFT starts from a learned potential's guess (PET-MAD or PET-OMat) where that lies near the starting structure, and from the starting structure too where the guess goes far. A few collinear magnetic orders are tried wherever a moment survives, and the relaxation keeps the starting symmetry unless such an order lowers it. All this is at 0 K, for perfectly ordered crystals, without zero-point energy, spin–orbit coupling or a Hubbard U. VASP gives the energies, forces and stresses, and our own optimiser moves the atoms and the cell, with the stress corrected for the finite cutoff."}, "notes": ["Ce's 4f electrons are in the valence. Functionals often place such levels poorly, and we haven't tested BEEF-vdW on them."], "values": {"volume_Å3_per_atom": 23.89, "density_g_per_cm3": 5.85, "formation_energy_eV_per_atom": -0.668, "band_gap_eV": 0.0, "magnetic_order": "ferromagnetic", "net_spin_moment_μB_per_formula_unit": 1.26, "largest_atomic_spin_moment_μB": 0.97}, "structure": {"cell": {"a": 8.252, "b": 3.904, "c": 5.932}, "sites": [["Ce", "4c", 0.1788, 0.25, 0.1126], ["Si", "4c", 0.0333, 0.25, 0.6177]], "relaxed_in": "BEEF-vdW", "starting_structure": "a measured one from the Crystallography Open Database", "before_relaxation": {"space_group": "Pnma", "cell": {"a": 8.3, "b": 3.955, "c": 5.952}, "sites": [["Ce", "4c", 0.1794, 0.25, 0.113], ["Si", "4c", 0.0336, 0.25, 0.6205]]}}, "measured": ["Measured at an unlisted temperature: a = 8.300 Å, b = 3.955 Å and c = 5.952 Å (Schobinger-Papamantellos and Buschow, Journal of Magnetism and Magnetic Materials 130, 242, 1994; COD 1528027). The relaxed volume is 2.2% smaller. In the measured cell, the relaxed fractional coordinates put every atom within 0.02 Å of its measured place."], "notes_on_the_results": {"notes": ["Relaxed CeSi: space group Pnma, 8 atoms in the primitive cell, 23.89 Å³ per atom, 5.85 g/cm³", "Neighbours: Ce has 7 Si at 3.07 to 3.23 Å and 8 Ce (4 at 3.74, 2 at 3.78 and 2 at 3.90 Å). Si has 2 Si at 2.46 Å (105° apart) and 7 Ce at 3.07 to 3.23 Å.", "Formation energy: −0.668 eV per atom, from fcc Ce (space group Fm-3m) and Si (space group Fd-3m).", "Magnetism: ferromagnetic, with a net moment of 1.26 μB per formula unit (μ₀M = 0.308 T). The moments within atomic spheres, whose radii are about 0.4 of each atom's shortest bond and so grow with it, are Ce 0.97 μB.", "This is the lowest state found from 14 collinear starts. On the structure relaxed from parallel spins, rougher runs with fewer k-points give the states these energies in meV per Ce, by the share of Ce–Ce pairs that are opposed: parallel, 0; half at 3.74 Å and 1/4 at 3.78 Å, +7.5; half at 3.74 Å and none at 3.78 Å, +9.2; all at 3.74 Å and none at 3.78 Å, +18.8. With each relaxed and with the full k-points, the best other state of short period lies 7.2 meV per Ce higher. An order that turns over less often, as with two layers up and two down, or unevenly, as with one spin in four, lies closer to parallel spins, at +5.9 meV per Ce with the full k-points, but isn't counted as the best other state. The list leaves out further states, from +19.0 up.", "Band gap (BEEF-vdW): none, so it is a metal. The density of states at the Fermi level, averaged over about 0.1 eV, is 2.85 per eV per atom. Its spin polarisation is 59%, in favour of the majority spin."]}, "run_times": {"this_calculation": ["VASP, BEEF-vdW single point, 12 runs (8 atoms): from 53 s (120 k-points, light settings) to 8.9 min (240 k-points, spin-polarised) on 16 vCPUs (AMD EPYC), summing to 48 min.", "VASP, BEEF-vdW single point, 11 runs (spin-polarised): from 5.2 min (16 atoms, 60 k-points, light settings) to 2.2 h (32 atoms, 64 k-points) on 32 vCPUs, summing to 5.2 h.", "The learned potential PET-OMat, finite-difference Hessian to precondition DFT's relaxation, 3 runs: from 8 s (8 atoms) to 15 s (32 atoms) on 4 vCPUs, summing to 37 s.", "VASP, BEEF-vdW relaxation (8 atoms, 108 k-points, spin-polarised, 5 steps): 15 min on 16 vCPUs (AMD EPYC).", "VASP, BEEF-vdW relaxation, 2 runs (spin-polarised): 23 min (16 atoms, 56 k-points, 3 steps) and 2.2 h (32 atoms, 24 k-points, 5 steps) on 32 vCPUs.", "VASP, BEEF-vdW single point with band energies (8 atoms, 256 k-points, bands at 138 k-points, spin-polarised): 8.2 min on 16 vCPUs (Intel Xeon).", "Together these used 269 vCPU-hours."]}}